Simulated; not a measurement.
{"formula": "Zr2SbS", "space_group": "R3m", "property": "Mössbauer parameters", "of": {"nucleus": "121Sb"}, "method": {"name": "r²SCAN", "program": "dft", "known_error": "In our tests its isomer shifts missed 16 measured ones by 0.5 mm/s on average, and its quadrupole couplings missed 83 measured ones of various elements, three of them Sb's, by 10% in the median."}, "notes": ["The parameters are for atoms at rest. Velocities are for the γ ray of 37.13 keV. The coupling is eQVzz, for the ground level's tabulated quadrupole moment Q of −543 mb (Stone, IAEA, INDC(NDS)-0833, 2021).", "The isomer shift is against InSb, from the density at the nucleus by a straight line that is fitted to the measured shifts of 16 sites. In our tests that line put InSb itself at +0.47 mm/s, and not at zero. How well it ranks similar crystals hasn't been tested.", "Spin–orbit coupling is left out, which can move the gradients at and beside Sb. In our tests it moved some heavy elements' by next to nothing, and Bi's in Bi₂Se₃ by over half."], "values": {"sites": {"Sb": {"isomer_shift_mm_per_s": 1.26, "quadrupole_coupling_mm_per_s": 1.95, "Vzz_1e21_V_per_m2": -4.46, "asymmetry": 0, "Vzz_axis": "along c"}}}, "structure": {"cell": {"a": 3.785, "c": 20.217}, "sites": [["Zr", "3a", 0, 0, 0], ["Zr", "3a", 0, 0, 0.1982], ["Sb", "3a", 0, 0, 0.4313], ["S", "3a", 0, 0, 0.5999]], "relaxed_in": "r²SCAN", "starting_structure": "a calculated one from the Alexandria database"}, "ground_state": {"method": "r²SCAN", "program": "dft", "energy_above_hull_meV_per_atom": 114, "magnetic_order": "none"}, "notes_on_the_results": {"notes": ["By Löwdin's projections, Sb's valence shell holds 1.55 s and 3.73 p electrons, of which the p orbital along the axis of Vzz holds 1.29 electrons, and the two across it 1.22 each on average. These counts move charge from anions to cations, so they compare only between sites with like neighbours, and to about 0.03 electron. In our tests an imbalance of under 0.2 electron followed the gradient poorly. In a few test crystals an s electron was worth about −19 mm/s of shift, and a p electron +1."]}, "run_times": {"this_property": ["r²SCAN single point with electric field gradients, 2 runs (4 atoms): 10 s (5,324 k-points) and 38 s (13,500 k-points) on 16 vCPUs (Intel Xeon).", "r²SCAN single point (4 atoms, 2,916 k-points): 21 s on 4 vCPUs (AMD EPYC).", "Together these used 14 vCPU-minutes."]}}